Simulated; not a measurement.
{"formula": "ZnInAlSe4", "space_group": "I-4", "property": "band gap", "method": {"name": "HSE06, without phonons or spin–orbit coupling, but for the values that name the coupling", "program": "dft", "known_error": "In our tests on 150 semiconductors to which it gave 1 to 4 eV, HSE06 missed the measured gap by 0.3 eV on average, and was up to about 1 eV too narrow in ionic ones."}, "notes": ["The change that spin–orbit coupling makes to the gap is from HSE06 made self-consistent with it.", "In our tests on 16 gaps under 4 eV, HSE06 with the coupling was 0.2 eV narrower than measured on average, and it can be 1 eV narrower in an ionic crystal."], "structure": {"cell": {"a": 5.599, "c": 11.249}, "sites": [["Zn", "2a", 0, 0, 0], ["In", "2c", 0, 0.5, 0.25], ["Al", "2d", 0, 0.5, 0.75], ["Se", "8g", 0.2208, 0.2523, 0.6148]], "relaxed_in": "r²SCAN+rVV10", "starting_structure": "a calculated one from the Alexandria database"}, "values": {"band_gap_eV": 2.35, "gap_type": "direct", "valence_top_at": "Γ", "conduction_bottom_at": "Γ", "least_direct_gap_eV": 2.35, "band_gap_with_spin_orbit_eV": 2.22, "least_direct_gap_with_spin_orbit_eV": 2.22}, "ground_state": {"method": "r²SCAN+rVV10", "program": "dft", "energy_above_hull_meV_per_atom": 1, "band_gap_eV": 1.87, "magnetic_order": "none"}, "run_times": {"this_property": ["HSE06 single point (7 atoms, 4×4×4 k-mesh): 12 s on 16 vCPUs (AMD EPYC).", "r²SCAN+SOC single point with band energies (7 atoms, 32 k-points, with a search for the band edges over many further k-points): 11 s on 16 vCPUs (AMD EPYC).", "HSE06+SOC single point (7 atoms, 4×4×4 k-mesh): 1.7 min on 16 vCPUs (AMD EPYC).", "r²SCAN single point, 2 runs (7 atoms): 7 s (4×4×4 k-mesh) and 12 s (245 k-points) on 4 vCPUs (Intel Xeon).", "r²SCAN single point with band energies, 2 runs (7 atoms, 4×4×4 k-mesh): 8 s (bands at 8 k-points) and 14 s (bands at 49 k-points) on 4 vCPUs (Intel Xeon).", "Together these used 36 vCPU-minutes."]}}